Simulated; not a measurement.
{"formula": "TeSe2", "space_group": "P1", "property": "electric field gradients and quadrupole couplings", "method": {"name": "r²SCAN+rVV10", "program": "dft", "known_error": "In our tests on 74 crystals, 83 quadrupole couplings of various elements lay typically 10% from the measured ones, and within 25% four times in five, though small ones can be far off."}, "notes": ["The gradients are for atoms at rest. Vzz is the tensor's principal value of largest size. A site's number counts its element's sites in the structure's order.", "Spin–orbit coupling is left out, which can move the gradients at and beside Te. In our tests it moved some heavy elements' by next to nothing, and Bi's in Bi₂Se₃ by over half.", "The remaining notes are on the crystal's structure and ground state.", "Without spin–orbit coupling, a narrow gap in r²SCAN+rVV10 of a compound of Sb, Te, Hg or Tl can be too wide as well as too narrow."], "structure": {"cell": {"a": 4.347, "b": 5.297, "c": 7.586, "alpha": 90.43, "beta": 90.72, "gamma": 90.34}, "sites": [["Te", "1a", 0, 0, 0], ["Te", "1a", 0.4134, 0.6482, 0.1375], ["Se", "1a", 0.3912, 0.3296, 0.8771], ["Se", "1a", 0.5907, 0.9794, 0.5094], ["Se", "1a", 0.9226, 0.6515, 0.6199], ["Se", "1a", 0.9254, 0.3112, 0.4011]], "relaxed_in": "r²SCAN+rVV10", "starting_structure": "a calculated one from the Alexandria database"}, "values": {"sites": {"Te1": {"Vzz_1e21_V_per_m2": -79.2, "asymmetry": 0.29}, "Te2": {"Vzz_1e21_V_per_m2": -66.9, "asymmetry": 0.47}, "Se1": {"Vzz_1e21_V_per_m2": -38.0, "asymmetry": 0.45, "Vzz_axis": "at 89° to its shortest bond (to Te)"}, "Se2": {"Vzz_1e21_V_per_m2": -50.2, "asymmetry": 0.42, "Vzz_axis": "at 88° to its shortest bond (to Se)"}, "Se3": {"Vzz_1e21_V_per_m2": -54.8, "asymmetry": 0.35, "Vzz_axis": "at 88° to its shortest bond (to Se)"}, "Se4": {"Vzz_1e21_V_per_m2": -52.8, "asymmetry": 0.37, "Vzz_axis": "at 88° to its shortest bond (to Se)"}}}, "ground_state": {"method": "r²SCAN+rVV10", "program": "dft", "energy_above_hull_meV_per_atom": 21, "magnetic_order": "none"}, "notes_on_the_results": {"notes": ["By Löwdin's projections, Se2's p orbital along the axis of Vzz holds 1.77 electrons, and the two across it 1.15 each on average; Se3's p orbital along the axis of Vzz holds 1.79 electrons, and the two across it 1.13 each on average; Se4's p orbital along the axis of Vzz holds 1.79 electrons, and the two across it 1.15 each on average. These counts move charge from anions to cations, so they compare only between sites with like neighbours, and to about 0.03 electron. In our tests such counts followed large changes of a gradient, but not always those of about 10%.", "The remaining notes are on the crystal's structure and ground state.", "The crystal lies 21 meV per atom above another structure of this formula, one from the Materials Project in space group C2."]}, "run_times": {"this_property": ["r²SCAN+rVV10 single point with electric field gradients (6 atoms, 224 k-points): 12 s on 16 vCPUs (AMD EPYC).", "r²SCAN+rVV10 single point (6 atoms, 224 k-points): 17 s on 16 vCPUs (AMD EPYC).", "Together these used 7.7 vCPU-minutes."]}}